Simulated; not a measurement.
{"formula": "Nd2GdAuO6", "space_group": "P-1", "property": "magnetic ground state among collinear orders", "method": {"name": "r²SCAN", "program": "our DFT code", "known_error": "On compounds whose moments are Gd's in our tests, it told rightly whether a magnet has a net moment or is an antiferromagnet in 74 of 88, and gave a net moment to 14 of the 68 antiferromagnets. Its competing phases and elements may have used any of our builds. Put on one zero, their energies agreed within 0.13 meV per atom in nine of ten, but about one magnetic run in fifty ended in another state."}, "notes": ["The moments are spins alone, and a site's is that within a sphere whose radius is about 0.4 of its atom's shortest bond.", "Nd is calculated as trivalent, with its 4f electrons held in the core, so their moment and levels are left out. Its PAW file is pslibrary's, regenerated with an added f projector that was set by agreement with VASP.", "The gap in r²SCAN is usually too narrow, but the 4f levels that are left out, above all Pr's and Tb's, can really lie inside a wide gap, and make the real one narrower still.", "The ground state leaves out spin–orbit coupling, which may narrow its gap."], "caution": "Some of these results are doubtful; see the notes after them.", "structure": {"cell": {"a": 3.722, "b": 5.65, "c": 7.221, "alpha": 89.89, "beta": 77.57, "gamma": 89.02}, "sites": [["Nd", "2i", 0.3932, 0.5303, 0.2659], ["Gd", "1a", 0, 0, 0], ["Au", "1b", 0, 0, 0.5], ["O", "2i", 0.1224, 0.1942, 0.7089], ["O", "2i", 0.1579, 0.696, 0.6086], ["O", "2i", 0.4812, 0.2511, 0.024]], "relaxed_in": "r²SCAN", "starting_structure": "a calculated one from the Open Quantum Materials Database"}, "values": {"magnetic_order_without_the_4f_moments_of_Nd": "antiferromagnetic", "kind_of_order_is_decided_in_this_method": true, "net_moment_without_the_4f_moments_of_Nd_μB_per_formula_unit": 0.0, "site_moments_without_the_4f_moments_of_Nd_μB": {"Gd": [6.86, -6.86]}, "list_of_orders": [{"order": "the ground state's order (spins opposed in all of the Gd–Gd pairs at 3.72 Å, all at 5.65 Å and all at 7.22 Å)", "energy_meV_per_magnetic_atom": -1.9}, {"order": "spins opposed in all of the Gd–Gd pairs at 3.72 Å, all at 5.65 Å and none at 7.22 Å", "energy_meV_per_magnetic_atom": -1.9}, {"order": "spins opposed in all of the Gd–Gd pairs at 3.72 Å, none at 5.65 Å and all at 7.22 Å", "energy_meV_per_magnetic_atom": -1.9}, {"order": "spins opposed in all of the Gd–Gd pairs at 3.72 Å, none at 5.65 Å and none at 7.22 Å", "energy_meV_per_magnetic_atom": -1.8}, {"order": "parallel spins", "energy_meV_per_magnetic_atom": 0}]}, "ground_state": {"method": "r²SCAN", "program": "our DFT code", "energy_above_hull_meV_per_atom": 1}, "notes_on_the_results": {"notes": ["By their coarse meshes of k-points, the list's energies can be several meV off.", "Spins are opposed in all of the Gd–Gd pairs at 3.72 Å. The spins form alternating (111) layers, 3.0 Å apart.", "This is the lowest state found from nine collinear starts. The list's distances and energies, per Gd, are from rougher runs with fewer k-points, on the structure relaxed from parallel spins. With the full k-points, and relaxed only where that promised a gain, this state lies 1.9 meV per Gd below parallel spins. Relaxing this order promised next to no gain, so its structure is the one to which the parallel start relaxed. The list leaves out further states, from −0.9 up.", "A further run with spin–orbit coupling gave no result, since in it the electrons did not reach self-consistency."]}}